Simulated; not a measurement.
{"step": "CH* → C* + H*", "face": "Cu(111)", "about": "Part of a network of reactions for the thermal atomic layer deposition of Cu on itself. The slab was cut from the crystal at rev-vdW-DF2's lattice (a = 3.608 Å), and is 6.2 Å thick, with its lowest 50% of atoms held. In rev-vdW-DF2's tests of this slab with Cl, CO and an adatom, a finer k-mesh than the energies' moved an energy of adsorption by up to 0.02 eV (1.4%), a wider cell (where the site was the same) by 0.03 eV (2.2%), and more held layers by 0.04 eV (3.0%), where the percentages are of those energies' mean size.", "method": "Plane-wave PAW DFT in our DFT code. rev-vdW-DF2 made the structures and vibrations, from starts that learned potentials proposed, and r²SCAN+rVV10, optB88-vdW and RPBE are single points on those structures. optB88-vdW is close kin to rev-vdW-DF2, so their agreement shows little, and RPBE has no dispersion, so it binds large fragments too weakly. A star marks what is adsorbed. Each fragment is alone in its cell on a clean face, where a film that grows is crowded and rough. Energies are electronic, with no zero-point energy unless they say so. The slab is Cu64, with its lowest 32 atoms held, in a cell of 0.90 nm² by 22.5 Å, with a dipole correction. Its k-mesh is 2×2 shifted for structures and 4×4 shifted for energies, which are extrapolated from a Gaussian smearing of 0.2 eV. Each energy had a search for lower electronic states. rev-vdW-DF2's also tested for a magnet, and the other methods have spin only where it found one. Wavenumbers are with the slab held still, so by the reduced mass the stretch of a bond to one of its atoms is too low, by up to about half where that atom is much the lighter. Reactants and products are each at their lowest found, and apart, from runs that aren't among those timed here. Atoms count as bonded within 1.22 times the sum of their covalent radii plus 0.1 Å, and hollows of different stacking aren't told apart.", "search": "The learned potential PET-MAD began 18 scans and 40 guesses with the bonds half made, and refined the lowest, which it also tried at 24 other places. Another learned potential climbed from 32 copies of the lowest tops. DFT tried 4 of the lowest paths, and a lower one may exist. Moves between sites and conformers are taken to be faster than the step. One calculator jumped between all these structures, which is the likely cause of any warning on its trajectory's energy.", "known_errors": ["Against 15 barriers of small molecules on Ru, Rh, Ir and NiAl, derived from measurements (three are those of functionals that match molecular beams, one of them RPBE), the mean absolute error was 0.41 eV (46% of the mean size) in rev-vdW-DF2, 0.50 (55%) in r²SCAN+rVV10, 0.35 (39%) in optB88-vdW and 0.16 (18%) in RPBE. On average rev-vdW-DF2 put the 7 from the gas 0.56 eV (77%) too low, the 5 splittings on the surface 0.29 eV (31%) too low and the 3 recombinations 0.28 eV (22%) too high. In rev-vdW-DF2, 29 differences between them of over 0.2 eV (0.87 on average) were 58% off, and 86% had the right sign. So rev-vdW-DF2 missed our pass mark (0.2 eV and 25%, with differences under 50% off and 85% right in sign). RPBE met it. Trends between faces are barely tested. No measured case had a halogen, a precursor or a large ligand, or was on Mo or a silicide.", "A random 162 steps were searched again on PET-MAD alone, about three times as hard and from another seed. In rev-vdW-DF2 its top was over 0.1 eV lower (about 14% of a typical barrier) in 24, and that much higher in 11. Only 10 of the lower ones were converged saddles that lead to the products, and those were at most 0.5 eV lower.", "As a test of the program alone, VASP made r²SCAN+rVV10 single points on the same structures for 1099 steps of smaller fragments without spin. Its barriers differed from our DFT code's by a mean 0.004 eV (0.6% of their mean size), and by at most 0.03."], "outcome": "The top is a saddle that was converged on DFT's forces, with a negative curvature along its mode. DFT relaxations from its two sides gave the structures before and after it. Those could stop at 0.05 eV/Å, so either may be a shelf and no true minimum.", "top_above_the_reactants_eV": {"rev-vdW-DF2": 1.87, "r²SCAN+rVV10": 1.82, "optB88-vdW": 1.94, "RPBE": 1.99, "range": "0.17 eV, 9% of their mean size (0.12 eV without RPBE)"}, "reaction_energy_eV": {"rev-vdW-DF2": 1.25, "r²SCAN+rVV10": 1.13, "optB88-vdW": 1.3, "RPBE": 1.34, "range": "0.21 eV, 17% of their mean size (0.17 eV without RPBE)", "signs": "agree"}, "rates": {"about": "By transition-state theory, at kT/h over the highest in free energy of the top and the two sides, with no tunnelling, diffusion or count of equivalent paths. Where two fragments meet, a constant is per site, and is to be multiplied by both coverages. The adsorbate's atoms vibrate harmonically on a rigid slab, with imaginary modes and those under 50 cm⁻¹ raised to that, which understates the entropy of what is loosely bound.", "°C": [200, 300, 400], "forward": {"rev-vdW-DF2_zero_point_change_to_the_top_eV": -0.14, "rev-vdW-DF2_prefactor_over_the_top_at_300_°C_per_s": "8.8e+12", "log10_rate_constant_per_s": {"rev-vdW-DF2": [-5.6, -2.3, 0.0], "r²SCAN+rVV10": [-5.0, -1.9, 0.4], "optB88-vdW": [-6.3, -2.9, -0.5], "RPBE": [-6.9, -3.4, -0.9], "range": [1.9, 1.5, 1.3], "range_without_RPBE": [1.3, 1.0, 0.9]}}, "backward": {"rev-vdW-DF2_zero_point_change_to_the_top_eV": -0.05, "rev-vdW-DF2_prefactor_over_the_top_at_300_°C_per_s": "1.3e+13", "log10_rate_constant_per_s": {"rev-vdW-DF2": [7.0, 8.1, 8.9], "r²SCAN+rVV10": [6.3, 7.5, 8.4], "optB88-vdW": [6.7, 7.9, 8.7], "RPBE": [6.6, 7.8, 8.7], "range": [0.7, 0.6, 0.5], "range_without_RPBE": [0.7, 0.6, 0.5]}}}, "in_rev-vdW-DF2": {"apart": {"CH*": "C to 3 Cu", "C*": "C to 3 Cu", "H*": "H to 3 Cu"}, "along_the_path": {"before": {"eV_against_the_top_on_the_structures_mesh": -1.82, "parting_C1–H2_Å": 1.1, "bonded": "C to 3 Cu"}, "top": {"eV_against_the_top_on_the_structures_mesh": 0.0, "parting_C1–H2_Å": 1.82, "bonded": "C to 3 Cu; H to 2 Cu"}, "after": {"eV_against_the_top_on_the_structures_mesh": -0.57, "parting_C1–H2_Å": 3.29, "bonded": "C to 4 Cu; H to 3 Cu"}}, "at_the_top": {"bonds_to_the_slab_Å": {"C1–Cu(s)": [1.83, 1.87, 1.92], "H2–Cu(s)": [1.63, 1.79]}, "bader_charge_e": -0.68, "bader_charges_e": {"C1": -0.57, "H2": -0.11}, "work_function_eV": {"clean": 5.02, "with_it": 5.17}, "d_band_centre_of_the_bonded_atoms_when_clean_eV": -2.44, "largest_move_of_a_slab_atom_Å": 0.2, "wavenumbers_cm-1": "861i 340 448 548 711 1267", "structure_Å": "C1 0.00 0.00 1.06; H2 1.82 0.02 1.14; Cu(s) -1.40 0.90 0.11; Cu(s) -0.25 -1.50 0.04; Cu(s) 1.18 1.06 0.06; Cu(s) 2.35 -1.29 0.05"}}, "run_times": ["a search for a fragment's poses with the learned potential PET-MAD (66 atoms): 66 s on 16 vCPUs (AMD EPYC).", "a search for a step's saddles with the learned potential PET-MAD (66 atoms): 559 s on 16 vCPUs (AMD EPYC).", "rev-vdW-DF2 search for a saddle and its ends in our DFT code, with the learned potential PET-MAD choosing the steps, 2 runs (66 atoms): 587 to 1,198 s each on 16 vCPUs (AMD EPYC, Intel Xeon).", "rev-vdW-DF2 relaxation of a slab in our DFT code (64 atoms): 33 s on 16 vCPUs (AMD EPYC).", "rev-vdW-DF2 single point on a slab in our DFT code, with a search for lower electronic states, 3 runs (64 to 66 atoms): 61 to 339 s each on 16 vCPUs (AMD EPYC, Intel Xeon).", "r²SCAN+rVV10 single point on a slab in our DFT code, with a search for lower electronic states, 2 runs (64 to 66 atoms): 156 to 203 s each on 16 vCPUs (AMD EPYC).", "optB88-vdW single point on a slab in our DFT code, with a search for lower electronic states, 2 runs (64 to 66 atoms): 51 to 74 s each on 16 vCPUs (AMD EPYC).", "RPBE single point on a slab in our DFT code, with a search for lower electronic states, 2 runs (64 to 66 atoms): 42 to 50 s each on 16 vCPUs (AMD EPYC).", "searches for saddles and their ends with a learned potential, and not DFT (66 atoms): 13 s on one shared H100.", "rev-vdW-DF2 force constants of an adsorbate by finite differences in our DFT code (66 atoms): 263 s on 16 vCPUs (Intel Xeon)."]}